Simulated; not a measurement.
{"material": "amorphous In₀.₈Y₀.₂O₁.₅ on GaN", "family": "amorphous insulators on GaN and silicon carbide", "design": {"channel": "GaN", "host": "In", "guest": "Y", "share": 0.2, "nitrogen": 0}, "what": "one cell of amorphous In₀.₈Y₀.₂O₁.₅", "formula": "In37Y9O69", "method": "Quenched from the melt with the learned potential PET-MAD, which also gave the vibrations, and relaxed with its cell in r²SCAN (our DFT code). The gap with vibrations is from one snapshot, so its difference from the gap at rest is noisy. A gap is at Γ. It passes over one filled level for every 20 anions, and up to as many empty ones that are spread over fewer than ten atoms. The optical permittivity is from r²SCAN in VASP.", "check_against_measurements": {"summary": "Barriers for holes were compared with 18 photoemission values from three groups, mostly of simple oxides on GaN. A change of insulator within one group's values was 0.63 eV off, against 1.03 eV for predicting no change, but among the metal oxides alone it was hardly better than predicting no change. Barriers for electrons failed the same check (1.6 eV off, no better than no change), and oxynitrides, the interface's own dipole and the other properties are unchecked.", "properties": {"barrier for holes": {"bar": "missed, with an error in a change of 0.63 eV, where 0.5 was allowed and predicting no change gives 1.03", "least_change_taken_as_resolved": "0.65 eV"}}, "failed": {"barrier for electrons": "an error in a change of 1.63 eV, against a bar of 0.50 and 1.60 for predicting no change"}}, "known_limit": "Against 12 measured cases on GaN and SiC, ten of this method's conduction edges were within about 0.8 eV, as often high as low. MgO's was about 3 eV too low, and that of an oxide of Al and Ti 1.5 eV too high. So a change in the barrier for electrons between insulators was no better than predicting none.", "caveats": ["By our own rule, a cell is partly crystallised if its cations' strongest Bragg peak is over half a perfect crystal's. Glassy ones have 0.15 to 0.4 of it, and some lie between.", "The hybrid's gaps of these glasses can miss those of real films by about 2 eV either way. Silica's is 9.9 eV against a measured 8.9 (Afanas'ev and Stesmans, 2000), and MgO's barriers on GaN are 2.3 eV for holes and 0.1 for electrons, against a measured 1.2 and 2.8 (Supardan and colleagues, 2019)."], "quench_ps": 14.1, "partly_crystallised": false, "density_g_cm3": 6.16, "optical_permittivity_zz": 4.138, "gap_ev": {"r2scan": 1.744, "hse06": 2.699, "dielectric_dependent_pbe0": 3.347, "dielectric_dependent_pbe0_with_vibrations": 3.162}, "cations": {"In": {"anions_around": 5.216, "median_bond_angstrom": 2.141}, "Y": {"anions_around": 6.667, "median_bond_angstrom": 2.328}}, "largest_force_left_ev_angstrom": 0.06, "structure_from_learned_potential": {"lattice_angstrom": [[11.866, 0.0, 0.0], [0.0, 11.866, 0.0], [0.0, 0.0, 11.866]], "sites_fractional": [["In", 0.478, 0.7223, 0.3786], ["O", 0.6476, 0.4898, 0.61], ["O", 0.2372, 0.7398, 0.9846], ["O", 0.547, 0.6608, 0.2228], ["O", 0.405, 0.7735, 0.5363], ["O", 0.4024, 0.3516, 0.2729], ["In", 0.943, 0.7811, 0.1687], ["In", 0.2297, 0.749, 0.5636], ["O", 0.4684, 0.545, 0.4012], ["In", 0.7738, 0.4121, 0.5091], ["O", 0.8106, 0.8361, 0.5806], ["O", 0.7079, 0.1866, 0.9406], ["In", 0.2694, 0.851, 0.8548], ["Y", 0.7242, 0.66, 0.6396], ["Y", 0.6745, 0.1341, 0.3088], ["O", 0.6545, 0.7298, 0.4348], ["O", 0.4512, 0.4986, 0.0978], ["Y", 0.774, 0.9324, 0.7336], ["O", 0.1011, 0.7993, 0.2355], ["O", 0.8486, 0.3395, 0.6613], ["In", 0.7988, 0.6333, 0.3524], ["In", 0.1191, 0.6054, 0.9821], ["O", 0.8262, 0.0423, 0.3763], ["O", 0.4651, 0.4319, 0.8463], ["In", 0.5202, 0.3965, 0.6792], ["In", 0.3352, 0.491, 0.4854], ["O", 0.1392, 0.3332, 0.193], ["O", 0.6479, 0.7899, 0.7427], ["O", 0.4546, 0.6633, 0.9079], ["O", 0.0058, 0.5535, 0.3287], ["O", 0.4871, 0.1346, 0.2901], ["O", 0.9096, 0.3508, 0.1416], ["O", 0.1661, 0.8777, 0.452], ["O", 0.6083, 0.0136, 0.4667], ["In", 0.3049, 0.3344, 0.8762], ["In", 0.3755, 0.1543, 0.6814], ["O", 0.2075, 0.5664, 0.138], ["O", 0.6737, 0.9526, 0.9048], ["O", 0.2431, 0.1128, 0.3816], ["In", 0.4563, 0.9407, 0.5334], ["In", 0.4756, 0.2383, 0.1427], ["O", 0.7199, 0.4565, 0.9919], ["In", 0.9399, 0.4448, 0.7773], ["O", 0.0747, 0.4735, 0.6649], ["O", 0.0752, 0.1773, 0.6297], ["O", 0.4224, 0.9318, 0.8755], ["In", 0.625, 0.1519, 0.5816], ["In", 0.2473, 0.8902, 0.2937], ["O", 0.8973, 0.016, 0.8511], ["O", 0.421, 0.905, 0.3498], ["In", 0.4775, 0.9731, 0.194], ["In", 0.146, 0.331, 0.6005], ["In", 0.1608, 0.1583, 0.2333], ["In", 0.5576, 0.8111, 0.8928], ["O", 0.7817, 0.1036, 0.658], ["In", 0.5637, 0.5284, 0.9592], ["O", 0.7989, 0.6758, 0.1778], ["O", 0.0106, 0.1762, 0.337], ["In", 0.0328, 0.3058, 0.0215], ["In", 0.9241, 0.0691, 0.2237], ["In", 0.0226, 0.5544, 0.5151], ["O", 0.6264, 0.3059, 0.1921], ["In", 0.156, 0.6419, 0.2888], ["O", 0.1783, 0.9983, 0.8619], ["O", 0.3176, 0.7233, 0.2725], ["O", 0.8493, 0.5826, 0.5195], ["O", 0.3832, 0.1713, 0.8555], ["O", 0.2877, 0.3053, 0.7009], ["O", 0.7266, 0.2411, 0.4595], ["O", 0.2442, 0.3469, 0.4562], ["O", 0.6504, 0.9288, 0.2424], ["O", 0.2728, 0.0166, 0.1683], ["O", 0.1572, 0.2311, 0.9164], ["O", 0.731, 0.4727, 0.3441], ["O", 0.7792, 0.1373, 0.1483], ["O", 0.3933, 0.5165, 0.6438], ["In", 0.1545, 0.0455, 0.5194], ["O", 0.2016, 0.6001, 0.459], ["Y", 0.3803, 0.682, 0.0973], ["In", 0.655, 0.7748, 0.1453], ["Y", 0.5456, 0.088, 0.8744], ["O", 0.4689, 0.2477, 0.548], ["O", 0.6689, 0.6892, 0.9831], ["Y", 0.0458, 0.116, 0.8117], ["Y", 0.5624, 0.4778, 0.2629], ["O", 0.9328, 0.2681, 0.8662], ["O", 0.3295, 0.2753, 0.0531], ["O", 0.4792, 0.088, 0.0537], ["O", 0.8302, 0.5844, 0.7894], ["O", 0.5219, 0.0389, 0.6802], ["O", 0.8824, 0.7969, 0.3525], ["O", 0.2584, 0.7276, 0.735], ["O", 0.0492, 0.1292, 0.0992], ["In", 0.7767, 0.2365, 0.7841], ["In", 0.9918, 0.3725, 0.2948], ["O", 0.9708, 0.6942, 0.0166], ["O", 0.9905, 0.0009, 0.5532], ["Y", 0.9051, 0.1665, 0.511], ["O", 0.4945, 0.8342, 0.0805], ["In", 0.8006, 0.0321, 0.9982], ["O", 0.0, 0.4744, 0.945], ["In", 0.7304, 0.8898, 0.4128], ["In", 0.8297, 0.6006, 0.9697], ["In", 0.3443, 0.5854, 0.7944], ["In", 0.9723, 0.8388, 0.4982], ["O", 0.3068, 0.0199, 0.5984], ["O", 0.242, 0.4966, 0.9055], ["O", 0.6029, 0.2484, 0.7366], ["O", 0.882, 0.9342, 0.1193], ["In", 0.3742, 0.2289, 0.4], ["Y", 0.2788, 0.0895, 0.9889], ["O", 0.9622, 0.3631, 0.4671], ["In", 0.2912, 0.417, 0.1495], ["In", 0.7561, 0.3032, 0.0734], ["O", 0.0542, 0.7161, 0.584]]}, "structure_after_r2scan": {"lattice_angstrom": [[11.898, 0.188, 0.029], [0.188, 11.973, 0.147], [0.029, 0.147, 11.646]], "sites_fractional": [["In", 0.4779, 0.718, 0.3832], ["O", 0.6526, 0.4884, 0.6132], ["O", 0.2377, 0.7382, 0.9842], ["O", 0.5517, 0.6584, 0.226], ["O", 0.4059, 0.7755, 0.5413], ["O", 0.4084, 0.3554, 0.2661], ["In", 0.9442, 0.7782, 0.1662], ["In", 0.2303, 0.7586, 0.5657], ["O", 0.4634, 0.5416, 0.4028], ["In", 0.7785, 0.4058, 0.5113], ["O", 0.8087, 0.8314, 0.5764], ["O", 0.6996, 0.1871, 0.9457], ["In", 0.2699, 0.8551, 0.8553], ["Y", 0.7218, 0.6602, 0.6389], ["Y", 0.6767, 0.1364, 0.3078], ["O", 0.6548, 0.7266, 0.4369], ["O", 0.4526, 0.5043, 0.0981], ["Y", 0.7889, 0.9248, 0.7348], ["O", 0.1014, 0.8, 0.2322], ["O", 0.8516, 0.3257, 0.6618], ["In", 0.7993, 0.6325, 0.3543], ["In", 0.1193, 0.6078, 0.978], ["O", 0.8253, 0.0357, 0.3797], ["O", 0.4687, 0.4305, 0.8502], ["In", 0.5276, 0.3947, 0.6826], ["In", 0.3308, 0.4871, 0.4913], ["O", 0.1386, 0.3346, 0.1971], ["O", 0.6534, 0.7956, 0.741], ["O", 0.4597, 0.6667, 0.9035], ["O", 0.0081, 0.5624, 0.3371], ["O", 0.4909, 0.1366, 0.2838], ["O", 0.9086, 0.356, 0.1455], ["O", 0.1621, 0.8816, 0.4459], ["O", 0.6029, 0.0127, 0.4626], ["In", 0.2971, 0.3367, 0.8645], ["In", 0.358, 0.1554, 0.6717], ["O", 0.204, 0.5668, 0.14], ["O", 0.6765, 0.9531, 0.9023], ["O", 0.2589, 0.121, 0.3887], ["In", 0.4496, 0.9436, 0.5308], ["In", 0.4818, 0.2417, 0.1325], ["O", 0.7237, 0.4592, 0.9942], ["In", 0.9316, 0.4372, 0.7813], ["O", 0.0623, 0.4665, 0.6615], ["O", 0.0701, 0.1744, 0.626], ["O", 0.4199, 0.9357, 0.8747], ["In", 0.618, 0.1495, 0.5787], ["In", 0.2478, 0.8872, 0.2874], ["O", 0.8899, 0.0393, 0.8515], ["O", 0.4205, 0.9013, 0.3481], ["In", 0.4791, 0.9759, 0.1936], ["In", 0.1241, 0.3282, 0.5772], ["In", 0.1654, 0.159, 0.2426], ["In", 0.5584, 0.8152, 0.8906], ["O", 0.7725, 0.0919, 0.6548], ["In", 0.5668, 0.5292, 0.9585], ["O", 0.8041, 0.6727, 0.1753], ["O", 0.0359, 0.1111, 0.362], ["In", 0.035, 0.3075, 0.0273], ["In", 0.9336, 0.0562, 0.2285], ["In", 0.0254, 0.5778, 0.5281], ["O", 0.6292, 0.3058, 0.1887], ["In", 0.16, 0.6442, 0.292], ["O", 0.1775, 0.0019, 0.869], ["O", 0.3191, 0.7213, 0.2739], ["O", 0.8519, 0.5757, 0.5229], ["O", 0.3809, 0.1773, 0.8469], ["O", 0.2659, 0.3048, 0.6887], ["O", 0.7236, 0.2394, 0.458], ["O", 0.2373, 0.3564, 0.4424], ["O", 0.6541, 0.9256, 0.2349], ["O", 0.2762, 0.0184, 0.1687], ["O", 0.1553, 0.2335, 0.9153], ["O", 0.7367, 0.4725, 0.3447], ["O", 0.7916, 0.1398, 0.1535], ["O", 0.395, 0.5125, 0.6475], ["In", 0.1453, 0.047, 0.5115], ["O", 0.2016, 0.6086, 0.4679], ["Y", 0.383, 0.6843, 0.0964], ["In", 0.6548, 0.7715, 0.144], ["Y", 0.5442, 0.0901, 0.8656], ["O", 0.4655, 0.2565, 0.5481], ["O", 0.6707, 0.69, 0.9819], ["Y", 0.0481, 0.1199, 0.8128], ["Y", 0.5643, 0.4757, 0.2648], ["O", 0.9246, 0.2739, 0.8794], ["O", 0.3301, 0.2791, 0.049], ["O", 0.4801, 0.0901, 0.0481], ["O", 0.8283, 0.5825, 0.7896], ["O", 0.5076, 0.0445, 0.6737], ["O", 0.8824, 0.7946, 0.3505], ["O", 0.2578, 0.7307, 0.7385], ["O", 0.0517, 0.1352, 0.1107], ["In", 0.7816, 0.2178, 0.7862], ["In", 0.9921, 0.3947, 0.2913], ["O", 0.9702, 0.6988, 0.0083], ["O", 0.9884, 0.9918, 0.5825], ["Y", 0.9006, 0.1525, 0.5145], ["O", 0.4926, 0.8347, 0.0812], ["In", 0.7929, 0.0339, 0.0043], ["O", 0.002, 0.4774, 0.9472], ["In", 0.725, 0.8873, 0.4113], ["In", 0.8325, 0.5993, 0.9733], ["In", 0.3492, 0.5887, 0.7965], ["In", 0.9696, 0.8487, 0.4944], ["O", 0.2946, 0.0128, 0.6025], ["O", 0.2437, 0.4986, 0.9054], ["O", 0.608, 0.2432, 0.7357], ["O", 0.8907, 0.9344, 0.1148], ["In", 0.3789, 0.2379, 0.3951], ["Y", 0.2831, 0.093, 0.9876], ["O", 0.9632, 0.3354, 0.455], ["In", 0.2912, 0.4188, 0.1443], ["In", 0.7622, 0.3025, 0.0698], ["O", 0.0546, 0.7313, 0.5945]]}, "run_times": ["r²SCAN and HSE06 on the channel's crystal in our DFT code (4 atoms): 11 s on 16 vCPUs (Intel Xeon).", "melt, quench and vibrations of the glass with PET-MAD, 6 runs (115 atoms): 1,136 to 2,572 s each on 4 vCPUs (AMD EPYC, Intel Xeon).", "r²SCAN relaxation of the glass in our DFT code, 6 runs (115 atoms): 101 to 477 s each on 16 vCPUs (AMD EPYC, Intel Xeon).", "levels of the glass in our DFT code, once with HSE06 and twice with dielectric-dependent PBE0, 6 runs (115 atoms): 324 to 679 s each on 16 vCPUs (AMD EPYC, Intel Xeon).", "melt and quench of the insulator on the channel with PET-MAD, 10 runs (302 atoms): 774 to 1,730 s each on 16 vCPUs (AMD EPYC, Intel Xeon).", "r²SCAN relaxation of the stack in our DFT code, 10 runs (392 atoms): 399 to 1,588 s each on 16 vCPUs (AMD EPYC, Intel Xeon)."]}